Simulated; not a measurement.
{"formula": "PbAt2", "space_group": "R-3m", "property": "spin–orbit splittings at the band edges", "method": {"name": "r²SCAN with spin–orbit coupling", "program": "dft", "known_error": "In our tests on 11 semiconductors with no atom heavier than tellurium, r²SCAN's split-off energies were typically 5% under the measured ones (in Carrier and Wei, arXiv:cond-mat/0403409), while its gaps are usually too narrow, and its spin splittings have had only one test against measurement (Sakano et al., arXiv:1205.3005)."}, "notes": ["The bands, and so the gap, were made self-consistent with spin–orbit coupling, with no atom moved.", "The crystal has an inversion, which with time reversal keeps every level twofold, so no band's spins are split.", "Coordinates of k are in the reciprocal axes of the conventional cell.", "The remaining notes are on the crystal's structure and ground state.", "Nearly all the compounds of At from which the hull is built are copies of like elements' compounds, so a missing competing phase is likelier than usual.", "Spin–orbit coupling, left out unless a result names it, is strong in At. In our r²SCAN tests it raised four astatides' formation energies by 0.2 eV per At atom, lowered KAtF₄'s by as much, and narrowed the astatides' gaps by up to 0.9 eV.", "The ground state's two gaps alone don't show whether spin–orbit coupling has inverted the bands.", "Without spin–orbit coupling, the gap in r²SCAN+rVV10 of a compound of Pb, Bi or Po can be far wider than the real one, as it is in PbTe and Bi₂Te₃.", "With spin–orbit coupling a gap in r²SCAN+rVV10 is usually too narrow, unless the bands are inverted, so it needn't be nearer the real one than the gap without."], "caution": "Some of these results are doubtful; see the notes after them.", "values": {"r²SCAN_gap_without_the_coupling_eV": 1.9, "r²SCAN_gap_with_the_coupling_eV": 0.64, "valence_top_at": "zone-boundary point k = (0, 0, 1.5)", "conduction_bottom_at": "zone-boundary point k = (0, 0, 1.5)", "valence_spin_splitting_meV": 0, "valence_spin_splitting_coefficient_α_eV_Å": 0, "conduction_spin_splitting_meV": 0, "conduction_spin_splitting_coefficient_α_eV_Å": 0}, "structure": {"cell": {"a": 4.606, "c": 21.919}, "sites": [["Pb", "3a", 0, 0, 0], ["At", "6c", 0, 0, 0.2433]], "relaxed_in": "r²SCAN+rVV10", "starting_structure": "a guess, made by putting other elements into another crystal's structure, with its cell estimated from like compounds, by learned potentials and a fit to DFT's volumes"}, "ground_state": {"method": "r²SCAN+rVV10", "program": "dft", "energy_above_hull_meV_per_atom": 0, "magnetic_order": "none"}, "notes_on_the_results": {"notes": ["In so narrow a gap the coupling may have inverted the bands, which this calculation doesn't check.", "Without the coupling, neither edge is a threefold level that lies clear of the other bands, so no split-off energy is given."]}, "run_times": {"this_property": ["r²SCAN single point, 2 runs (3 atoms): 3 s (108 k-points) and 4 s (256 k-points) on 4 vCPUs (AMD EPYC).", "r²SCAN single point with band energies, 2 runs (3 atoms, 108 k-points): 3 s (bands at 12 k-points) and 6 s (bands at 68 k-points) on 4 vCPUs (AMD EPYC).", "r²SCAN+SOC single point with band energies (3 atoms, 108 k-points, with a search for the band edges over many further k-points): 17 s on 16 vCPUs (AMD EPYC).", "Together these used 5.6 vCPU-minutes."]}}